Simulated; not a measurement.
{"formula": "Na2Ti2Bi2O", "space_group": "I4/mmm", "property": "orbital make-up of the electronic states", "method": {"name": "r²SCAN, with Löwdin's projections of the states", "program": "our DFT code", "known_error": "In our tests on 61 crystals, our DFT code and VASP agreed within 0.05 eV on a centre and 1 point on a share nine times in ten, but another choice of orbitals often changes a share by 10 to 60% of itself, and typically moves a centre by 0.1 eV, or by 0.3 for an early metal's d and 0.7 for a metal's p."}, "notes": ["Our DFT code projects the states on free atoms' orbitals, made orthogonal by Löwdin's method, and our own script averages over energy, so counts and shares are approximate.", "A shell's centre is the mean energy of the middle 80% of its filled states, over all its element's atoms, and its marks are the means around their 10% and 90% points. Its count includes its share of the bonds, so a formally empty shell has one too.", "What a shell has below the lowest energy that is counted, as in the 2s bands of N, O and F, is left out, so its count can be short.", "Energies are from the Fermi level, and states are counted down to −12 eV, or −17 for Bi 6s. A shell may have gaps between its marks, so its centre is a mean and needn't be a level. Weight in a distant band can pull a mark far out, and the centre too.", "Densities of states are of both spins, and are converged to about 5%, except beside narrow peaks and in dips. Those at the Fermi level are averaged over about 0.1 eV, so beside a steep edge they take in its tail.", "The rest of the states lies in shells that aren't named, such as most elements' outer s, or in no orbital, as between the atoms. Most metals' empty p shells aren't projected on, so their neighbours' counts and shares take in part of that weight.", "These states are calculated without spin–orbit coupling, which would split Bi 6p.", "The remaining notes are on the crystal's structure and ground state.", "r²SCAN can give a metal moments that are too large, or that the real one lacks, and can choose the wrong order."], "caution": "The crystal's structure or ground state is in some doubt; see the notes after the results.", "values": {"filled_shells": {"Ti 3d": {"electrons_per_atom": 2.7, "centre_eV": -2.14, "lower_mark_eV": -6.3, "upper_mark_eV": -0.4}, "Bi 6s": {"electrons_per_atom": 1.7, "centre_eV": -11.05, "lower_mark_eV": -11.5, "upper_mark_eV": -9.0}, "Bi 6p": {"electrons_per_atom": 4.1, "centre_eV": -2.41, "lower_mark_eV": -4.0, "upper_mark_eV": -1.0}, "O 2p": {"electrons_per_atom": 5.0, "centre_eV": -5.97, "lower_mark_eV": -7.0, "upper_mark_eV": -4.5}}, "states_at_the_fermi_level_per_eV_per_atom": 0.25, "mean_states_per_eV_per_atom_in_ranges_from_the_fermi_level": {"−1.5 to 0 eV": 0.44, "−0.3 to 0 eV": 0.16, "0 to 0.3 eV": 0.25, "0 to 1.5 eV": 0.61}, "shares_at_the_fermi_level_percent": {"Ti 3d": 60, "Bi 6p": 33, "O 2p": 2, "the rest": 4}, "states_at_the_fermi_level_per_eV_per_atom_of_its_element": {"Ti 3d": 0.52, "Bi 6s": 0.004, "Bi 6p": 0.29, "O 2p": 0.032}}, "structure": {"cell": {"a": 4.196, "c": 16.968}, "sites": [["Na", "4e", 0, 0, 0.1807], ["Ti", "4c", 0, 0.5, 0], ["Bi", "4e", 0, 0, 0.3769], ["O", "2a", 0, 0, 0]], "relaxed_in": "r²SCAN", "starting_structure": "a calculated one, made by putting other elements into a structure from the Materials Project or the Crystallography Open Database and relaxing it with the learned potential PET-OMat"}, "ground_state": {"method": "r²SCAN", "program": "our DFT code", "energy_above_hull_meV_per_atom": 0, "magnetic_order": "antiferromagnetic"}, "notes_on_the_results": {"notes": ["Within 1.5 eV of the Fermi level the density of states, per eV and atom and averaged over about 0.1 eV, is highest (1.06) at the upper end of that range. Within 1.5 eV of the Fermi level it is lowest (0.16) at −0.15 eV.", "The remaining notes are on the crystal's structure and ground state.", "In its magnetic order, a distortion shifts atoms by up to 0.03 Å, which is averaged out in the structure that is given."]}, "run_times": {"this_property": ["Our DFT code, r²SCAN single point with density of states (28 atoms, 5×5×5 k-mesh, 8×8×8 k-mesh for the density of states, spin-polarised): 9.2 min on 16 vCPUs (AMD EPYC)."]}}